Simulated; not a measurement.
{"formula": "BaSe", "space_group": "Pm-3m", "property": "relaxed structure and formation energy", "method": {"name": "r²SCAN+rVV10", "program": "our DFT code", "known_error": "On compounds with a large volume per atom in our tests, it missed measured formation enthalpies by 0.06 eV per atom and volumes by 1.7% on average. Its competing phases and elements may have used any of our builds. Put on one zero, their energies agreed within 0.13 meV per atom in nine of ten, but about one magnetic run in fifty ended in another state."}, "notes": ["A learned potential took the relaxation's first steps, and DFT finished it. No distortion of lower symmetry was looked for, except any that an order of spins or orbitals brings, so the crystal may be unstable against one.", "The hull is built from a list of measured and predicted phases of these elements, in the same method. Most of those were relaxed by a learned potential and then loosely by DFT, which in a few left the potential's cell as it was.", "The formation energy is relative to bcc Ba and trigonal Se.", "A real form can lie above another if it is made at high pressure or temperature. DFT can also misrank two forms, as r²SCAN puts rutile above anatase, and hcp Co above bcc.", "The gap in r²SCAN+rVV10 is typically 20 to 30% too narrow, by our tests."], "values": {"formation_energy_eV_per_atom": -2.241, "energy_above_hull_meV_per_atom": 154, "cohesive_energy_eV_per_atom": 4.7, "band_gap_eV": 1.6, "gap_is_direct": false, "least_direct_gap_eV": 1.76, "density_g_per_cm3": 5.82, "volume_Å3_per_atom": 30.87, "magnetic_order": "none", "dimensions_of_bonding": 3, "is_polar": false, "nearest_neighbours_Å": {"Ba–Se": 3.42}, "neighbours": {"Ba": "8 Se at 3.42 Å [BaSe₈ cube]", "Se": "8 Ba at 3.42 Å"}, "shortest_distances_of_other_pairs_Å": {"Ba–Ba": 3.95}, "lowest_mixture_of_other_formulas": [{"formula": "Ba6Se5", "space_group": "C2/m", "share_of_atoms": 0.688, "formation_energy_eV_per_atom": -2.138, "structure_is_from": "Alexandria"}, {"formula": "Ba2Se3", "space_group": "P-1", "share_of_atoms": 0.312, "formation_energy_eV_per_atom": -1.873, "structure_is_from": "Alexandria"}], "energy_above_that_mixture_meV_per_atom": -185}, "measured": ["Measured on BaSe (Fm-3m): band gap 3.58 eV.", "Measured on BaSe (Fm-3m): band gap 3.7 eV.", "Measured on BaSe (NaCl type, Fm-3m): band gap 3.42 eV (single crystal, 2 K, indirect, X conduction band to Gamma valence band).", "Measured on BaSe (Fm-3m): cohesive energy 191 kcal/mol (298 K).", "Measured on BaSe (Fm-3m): cohesive energy 186 kcal/mol, or 4.03 eV per atom (six-coordinate structure).", "Measured on BaSe (B1, Fm-3m): density 5.02 g/cm³.", "Measured on BaSe (Fm-3m): formation enthalpy -378.7 kJ/mol, or -1.962 eV/atom (powder, 298.15 K, aqueous solution calorimetry).", "Measured on BaSe (Fm-3m): formation enthalpy -89 kcal/mol, or -1.93 eV/atom (298.15 K).", "Measured on BaSe (Fm-3m): formation enthalpy -89 kcal/mol (298.15 K).", "Measured on BaSe (phase not stated): smallest direct gap 3.66 eV (2 K, at X).", "Measured on BaSe (NaCl type, Fm-3m): smallest direct gap 3.66 eV (single crystal, 2 K, direct gap at X point).", "Measured on BaSe (NaCl structure, Fm-3m): smallest direct gap 3.66 eV (2 K, at X).", "Measured on BaSe (Fm-3m): volume 35.94 Å³/atom (diffraction)."], "structure": {"cell": {"a": 3.953}, "sites": [["Ba", "1a", 0, 0, 0], ["Se", "1b", 0.5, 0.5, 0.5]], "relaxed_in": "r²SCAN+rVV10", "before_relaxation": {"source": "a calculated one from the Materials Project", "space_group": "Pm-3m", "cell": {"a": 4.015}, "sites": [["Ba", "1a", 0, 0, 0], ["Se", "1b", 0.5, 0.5, 0.5]]}}, "repeats": [{"of": "relaxation and ground state", "report": ["VASP relaxed BaSe again in r²SCAN+rVV10, from our DFT code's structure but with its own starting spins, with VASP's own PAW files and energies of the elements. Our DFT code's values are in brackets.", "It has space group Pm-3m, with a = 3.957 Å (3.953 Å).", "Formation energy: −2.236 eV per atom (−2.241).", "Volume: 30.98 Å³ per atom (30.87).", "Gap: 1.61 eV (1.60)."], "run_times": {"this_calculation": ["The learned potential PET-OMat, finite-difference Hessian to precondition DFT's relaxation (2 atoms): 16 s on 4 vCPUs (Intel Xeon)."]}}], "notes_on_the_results": {"notes": ["Through its 8 Se, Ba shares faces with 6 Ba, edges with 12 Ba, and corners with 8 Ba.", "The crystal lies 154 meV per atom above another structure of this formula, a measured one (COD 9008601) in space group Fm-3m. That structure has a formation energy of −2.395 eV per atom and 36.0 Å³ per atom, and is listed with 2 atoms in its primitive cell. On its own mesh of k-points, that structure's gap is 2.3 eV in r²SCAN+rVV10.", "The relaxed crystal is itself among the listed phases, one from the Materials Project, and the Materials Project or the COD lists a sample in its space group.", "No moments survive from a start with parallel spins.", "The band gap is indirect, from M to Γ. The least direct gap lies at Γ."]}, "run_times": {"relaxation_and_ground_state": ["Our DFT code, r²SCAN+rVV10 single point, 2 runs (2 atoms): 4 s (128 k-points, spin-polarised) and 5 s (686 k-points) on 4 vCPUs (AMD EPYC).", "Our DFT code, r²SCAN+rVV10 relaxation (2 atoms, 128 k-points, 4 steps): 6 s on 4 vCPUs (AMD EPYC).", "Our DFT code, r²SCAN+rVV10 single point with band energies, 2 runs (2 atoms, 128 k-points): 4 s (bands at 6 k-points) and 5 s (bands at 45 k-points) on 4 vCPUs (AMD EPYC).", "Together these used 96 vCPU-seconds."]}}